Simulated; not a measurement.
{"series": "Ions by the loss of H from MH2(OH)2, in the gas", "what_changes": "the central atom, M", "about": "These values are gathered from the members' own records, and the series may have further members that aren't given here. A pair of members is compared in the methods that have both. The methods disagree on it if two put it in opposite orders, each by more than any stated margin, and it's otherwise too close to tell if one is within that margin. Signs are counted likewise. A percentage is null where the mean size is within the margin. Agreement between methods doesn't show that they're right.", "quantities": [{"quantity": "the threshold at 0 K of dissociative attachment, with the electron on what is lost, in eV", "methods_and_checks": ["A threshold is the least energy that an electron has to bring for the parts at rest, with no barrier or resonance calculated, and a negative one means that the step gives out energy. Single points in PySCF, in a triple-zeta basis with diffuse functions (quadruple zeta for CCSD(T)), on ωB97X-D3(BJ) structures, with a shared spin–orbit shift and, unless the value is vertical, zero-point energy. A member may never have been made. Each ion has the lowest form that any start reached. Other isomers weren't searched for, and may lie lower. Thresholds of attachment aren't checked against measurements."], "members": [{"member": "e⁻ + SiH2(OH)2 → SiH(OH)2 + H⁻", "ωB97M-V": 3.28, "PBE0-D3(BJ)": 3.22, "r²SCAN-D4": 3.12, "B2GP-PLYP-D3(BJ)": 3.44, "CCSD(T)": 3.33}, {"member": "e⁻ + GeH2(OH)2 → GeH(OH)2 + H⁻", "ωB97M-V": 2.7, "PBE0-D3(BJ)": 2.77, "r²SCAN-D4": 2.66, "B2GP-PLYP-D3(BJ)": 2.94, "CCSD(T)": 2.85}, {"member": "e⁻ + SnH2(OH)2 → SnH(OH)2 + H⁻", "ωB97M-V": 2.32, "PBE0-D3(BJ)": 2.36, "r²SCAN-D4": 2.23, "B2GP-PLYP-D3(BJ)": 2.49, "CCSD(T)": 2.41}], "agreement": {"margin": 0.05, "all methods": {"on_each_member's_sign": {"agree": 3, "disagree": 0}, "on_each_pair's_order": {"agree": 3, "disagree": 0}}, "PBE0-D3(BJ) against ωB97M-V": {"on_each_member's_sign": {"agree": 3, "disagree": 0}, "on_each_pair's_order": {"agree": 3, "disagree": 0}, "mean_difference": 0.0167, "mean_absolute_difference_as_percent_of_the_mean_size": 2.0, "mean_absolute_difference_in_changes_between_members_as_percent_of_their_mean_size": 13.5}, "r²SCAN-D4 against ωB97M-V": {"on_each_member's_sign": {"agree": 3, "disagree": 0}, "on_each_pair's_order": {"agree": 3, "disagree": 0}, "mean_difference": -0.0967, "mean_absolute_difference_as_percent_of_the_mean_size": 3.5, "mean_absolute_difference_in_changes_between_members_as_percent_of_their_mean_size": 12.5}, "B2GP-PLYP-D3(BJ) against ωB97M-V": {"on_each_member's_sign": {"agree": 3, "disagree": 0}, "on_each_pair's_order": {"agree": 3, "disagree": 0}, "mean_difference": 0.19, "mean_absolute_difference_as_percent_of_the_mean_size": 6.9, "mean_absolute_difference_in_changes_between_members_as_percent_of_their_mean_size": 8.3}, "CCSD(T) against ωB97M-V": {"on_each_member's_sign": {"agree": 3, "disagree": 0}, "on_each_pair's_order": {"agree": 3, "disagree": 0}, "mean_difference": 0.0967, "mean_absolute_difference_as_percent_of_the_mean_size": 3.5, "mean_absolute_difference_in_changes_between_members_as_percent_of_their_mean_size": 10.4}}}, {"quantity": "the threshold at 0 K of dissociative ionisation, in eV", "methods_and_checks": ["A threshold is the least energy that an electron has to bring for the parts at rest, with no barrier or resonance calculated, and a negative one means that the step gives out energy. Single points in PySCF, in a triple-zeta basis with diffuse functions (quadruple zeta for CCSD(T)), on ωB97X-D3(BJ) structures, with a shared spin–orbit shift and, unless the value is vertical, zero-point energy. A member may never have been made. Each ion has the lowest form that any start reached. Other isomers weren't searched for, and may lie lower. The check that follows covers only the members that are marked as within it. On 16 measured thresholds of dissociative ionisation (of halomethanes, three hydrides and three carbonyls), ωB97M-V is off by a mean of 0.25 eV (2.1%), which passes the limit of 3% that was set beforehand, as do its trends."], "members": [{"member": "e⁻ + SiH2(OH)2 → SiH(OH)2⁺ + H + 2 e⁻", "ωB97M-V": 10.76, "PBE0-D3(BJ)": 10.75, "r²SCAN-D4": 10.79, "B2GP-PLYP-D3(BJ)": 10.73, "CCSD(T)": 10.87}, {"member": "e⁻ + GeH2(OH)2 → GeH(OH)2⁺ + H + 2 e⁻", "ωB97M-V": 10.91, "PBE0-D3(BJ)": 10.85, "r²SCAN-D4": 10.91, "B2GP-PLYP-D3(BJ)": 10.86, "CCSD(T)": 10.99}, {"member": "e⁻ + SnH2(OH)2 → SnH(OH)2⁺ + H + 2 e⁻", "ωB97M-V": 10.73, "PBE0-D3(BJ)": 10.61, "r²SCAN-D4": 10.66, "B2GP-PLYP-D3(BJ)": 10.64, "CCSD(T)": 10.76}], "agreement": {"margin": 0.05, "all methods": {"on_each_member's_sign": {"agree": 3, "disagree": 0}, "on_each_pair's_order": {"agree": 2, "disagree": 0, "too_close_to_tell": 1}}, "PBE0-D3(BJ) against ωB97M-V": {"on_each_member's_sign": {"agree": 3, "disagree": 0}, "on_each_pair's_order": {"agree": 2, "disagree": 0, "too_close_to_tell": 1}, "mean_difference": -0.0633, "mean_absolute_difference_as_percent_of_the_mean_size": 0.6, "mean_absolute_difference_in_changes_between_members_as_percent_of_their_mean_size": 61.1}, "r²SCAN-D4 against ωB97M-V": {"on_each_member's_sign": {"agree": 3, "disagree": 0}, "on_each_pair's_order": {"agree": 2, "disagree": 0, "too_close_to_tell": 1}, "mean_difference": -0.0133, "mean_absolute_difference_as_percent_of_the_mean_size": 0.3, "mean_absolute_difference_in_changes_between_members_as_percent_of_their_mean_size": 55.6}, "B2GP-PLYP-D3(BJ) against ωB97M-V": {"on_each_member's_sign": {"agree": 3, "disagree": 0}, "on_each_pair's_order": {"agree": 2, "disagree": 0, "too_close_to_tell": 1}, "mean_difference": -0.0567, "mean_absolute_difference_as_percent_of_the_mean_size": 0.5, "mean_absolute_difference_in_changes_between_members_as_percent_of_their_mean_size": 33.3}, "CCSD(T) against ωB97M-V": {"on_each_member's_sign": {"agree": 3, "disagree": 0}, "on_each_pair's_order": {"agree": 2, "disagree": 0, "too_close_to_tell": 1}, "mean_difference": 0.0733, "mean_absolute_difference_as_percent_of_the_mean_size": 0.7, "mean_absolute_difference_in_changes_between_members_as_percent_of_their_mean_size": 44.4}}}, {"quantity": "the threshold at 0 K of dissociative attachment, with the electron on what remains, in eV", "methods_and_checks": ["A threshold is the least energy that an electron has to bring for the parts at rest, with no barrier or resonance calculated, and a negative one means that the step gives out energy. Single points in PySCF, in a triple-zeta basis with diffuse functions (quadruple zeta for CCSD(T)), on ωB97X-D3(BJ) structures, with a shared spin–orbit shift and, unless the value is vertical, zero-point energy. A member may never have been made. Each ion has the lowest form that any start reached. Other isomers weren't searched for, and may lie lower. Thresholds of attachment aren't checked against measurements."], "members": [{"member": "e⁻ + SiH2(OH)2 → SiH(OH)2⁻ + H", "ωB97M-V": 2.84, "PBE0-D3(BJ)": 2.81, "r²SCAN-D4": 2.89, "B2GP-PLYP-D3(BJ)": 2.93, "CCSD(T)": 2.91}, {"member": "e⁻ + GeH2(OH)2 → GeH(OH)2⁻ + H", "ωB97M-V": 1.51, "PBE0-D3(BJ)": 1.53, "r²SCAN-D4": 1.54, "B2GP-PLYP-D3(BJ)": 1.58, "CCSD(T)": 1.63}, {"member": "e⁻ + SnH2(OH)2 → SnH(OH)2⁻ + H", "ωB97M-V": 0.69, "PBE0-D3(BJ)": 0.67, "r²SCAN-D4": 0.66, "B2GP-PLYP-D3(BJ)": 0.63, "CCSD(T)": 0.7}], "agreement": {"margin": 0.05, "all methods": {"on_each_member's_sign": {"agree": 3, "disagree": 0}, "on_each_pair's_order": {"agree": 3, "disagree": 0}}, "PBE0-D3(BJ) against ωB97M-V": {"on_each_member's_sign": {"agree": 3, "disagree": 0}, "on_each_pair's_order": {"agree": 3, "disagree": 0}, "mean_difference": -0.01, "mean_absolute_difference_as_percent_of_the_mean_size": 1.4, "mean_absolute_difference_in_changes_between_members_as_percent_of_their_mean_size": 2.3}, "r²SCAN-D4 against ωB97M-V": {"on_each_member's_sign": {"agree": 3, "disagree": 0}, "on_each_pair's_order": {"agree": 3, "disagree": 0}, "mean_difference": 0.0167, "mean_absolute_difference_as_percent_of_the_mean_size": 2.2, "mean_absolute_difference_in_changes_between_members_as_percent_of_their_mean_size": 3.7}, "B2GP-PLYP-D3(BJ) against ωB97M-V": {"on_each_member's_sign": {"agree": 3, "disagree": 0}, "on_each_pair's_order": {"agree": 3, "disagree": 0}, "mean_difference": 0.0333, "mean_absolute_difference_as_percent_of_the_mean_size": 4.4, "mean_absolute_difference_in_changes_between_members_as_percent_of_their_mean_size": 7.0}, "CCSD(T) against ωB97M-V": {"on_each_member's_sign": {"agree": 3, "disagree": 0}, "on_each_pair's_order": {"agree": 3, "disagree": 0}, "mean_difference": 0.0667, "mean_absolute_difference_as_percent_of_the_mean_size": 4.0, "mean_absolute_difference_in_changes_between_members_as_percent_of_their_mean_size": 5.1}}}]}